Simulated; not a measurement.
{"formula": "Fe6Ga", "space_group": "R-3m", "property": "phonon-limited electrical resistivity", "method": {"name": "Harmonic phonons and their coupling to each spin's electrons by linear response in PBEsol, without spin–orbit coupling, and then the Boltzmann equation with the spins held in the ground state's order, whose result our own script scales to the converged plasma energies", "program": "dft", "known_error": "It leaves out magnons and disorder of the spins, and in our tests it gave 0.24 to 0.79 times the measured resistivities of seven magnets that are ordered at 300 K, and Fe's current a polarisation of 21%, against 77% measured in a film (arXiv:2412.20531)."}, "notes": ["The mesh of phonons stands for a supercell 13 Å wide.", "The resistivity that is given without an axis is the inverse of the conductivity's mean over directions, any mean free path is a mean too, and each plasma energy a root mean square.", "The current is shared between the spins by Ziman's formula, as if only phonons scattered, and no collision flipped a spin.", "Magnons and disorder of the spins are left out. They add to the resistivity and mix the two spins' currents, the more so the nearer the ordering temperature is, which isn't calculated here.", "A magnet's phonons are interpolated plainly, with no correction from the mesh for the Fermi surface, which can put λ a fifth or more off.", "These numbers are for spins that are held in order, which can itself make directions differ. If the real crystal orders only below 300 K, or not at all, then at 300 K its current isn't polarised, and any disordered moments may scatter more than the phonons do.", "It's in PBEsol since we don't run r²SCAN's linear response on magnets.", "The remaining notes are on the crystal's structure and ground state.", "r²SCAN puts the magnetic metals Cr, Fe and Co too low in energy beside many of their compounds, so one that has been made can seem unstable, most of all where that element is among its competing phases.", "r²SCAN can give a metal moments that are too large, or that the real one lacks, and can choose the wrong order."], "caution": "Some of these results are doubtful; see the notes after them.", "structure": {"cell": {"a": 4.074, "c": 17.418}, "sites": [["Fe", "6c", 0, 0, 0.1444], ["Fe", "6c", 0, 0, 0.2828], ["Fe", "6c", 0, 0, 0.4275], ["Ga", "3a", 0, 0, 0]], "relaxed_in": "r²SCAN", "starting_structure": "a calculated one from the Alexandria database"}, "values": {"resistivity_300K_microohm_cm": 28, "resistivity_by_axis_300K_microohm_cm": {"a": 26, "c": 35}, "current_weighted_mean_free_path_300K_nm": 5.0, "currents_spin_polarisation_towards_the_majority_percent": 55, "largest_size_of_that_polarisation_along_any_direction_percent": 58, "carriers_by_spin": {"majority": {"plasma_energy_eV": 3.3, "states_at_fermi_level_per_eV_per_atom": 0.64, "electron_phonon_coupling_lambda": 0.37, "transport_electron_phonon_coupling": 0.35}, "minority": {"plasma_energy_eV": 2.0, "states_at_fermi_level_per_eV_per_atom": 0.38, "electron_phonon_coupling_lambda": 0.48, "transport_electron_phonon_coupling": 0.48}}}, "ground_state": {"method": "r²SCAN", "program": "dft", "energy_above_hull_meV_per_atom": 5, "magnetic_order": "ferromagnetic"}, "notes_on_the_results": {"notes": ["The values aren't for the structure given, but for the one to which it relaxes again in PBEsol, where its volume is 6.0% smaller. The moments within its atoms' spheres are 21% below the ground state's, and its net moment is 12.54 μB per formula unit, against the ground state's 15.22.", "Any mean free path isn't scaled to the converged plasma energies, and its convergence wasn't checked. With an eighth of the points on the mesh for the Fermi surface, the resistivity differs by up to 4%. For any spin that carries much of the current, the full mesh's density of states is within 3% of the converged one. The phonons' own mesh wasn't refined. The phonons were calculated directly at none of the wavevectors that would double the primitive cell, so an instability there could be missed."]}, "run_times": {"this_property": ["PBEsol single point, 2 runs (7 atoms, spin-polarised): 4 s (108 k-points) and 12 s (1,323 k-points) on 4 vCPUs (AMD EPYC).", "PBEsol relaxation (7 atoms, 500 k-points, spin-polarised, 7 steps): 30 s on 4 vCPUs (Intel Xeon).", "PBEsol DFPT electron–phonon coupling with its ground state and Boltzmann resistivity (7 atoms, 675 k-points, 25-point q-mesh, 12,800-point fine k- and q-mesh, spin-polarised): 53 min on 60 vCPUs (AMD EPYC).", "Together these used 53 vCPU-hours."]}}